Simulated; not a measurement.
{"formula": "Am6TeO12", "space_group": "R-3", "property": "Bader charges", "method": {"name": "r²SCAN, with Bader's analysis of the density", "program": "our DFT code", "known_error": "In our tests on over 100 crystals, our DFT code's and VASP's mean charges of an element differed by 0.01 e in the median, and by about 0.3 e at most, in perchlorates, where our DFT code's match a calculation with all the electrons."}, "notes": ["A Bader charge is not an oxidation state: in a salt it's usually smaller, and in an alloy it also counts how the atoms share the space.", "Our own script averages the atoms' charges, and gives any maximum of the density on a bond between two like atoms of a non-metal or metalloid to those atoms.", "The values leave out spin–orbit coupling.", "The remaining notes are on the crystal's structure and ground state.", "Nearly all the compounds of Am from which the hull is built are copies of like elements' compounds, so a missing competing phase is likelier than usual.", "A partly filled 5f shell has several states in r²SCAN, and a calculation can end in one that is up to 0.1 eV per atom above the lowest, with another gap and another ranking of the magnetic orders. In our tests against measurement, r²SCAN bound trivalent americium too weakly, by about 0.8 eV for each Am atom, and tetravalent by 0.4. So it can make americium divalent where it really isn't.", "The ground state's moments on americium are the spins alone, without the orbital moments that spin–orbit coupling brings. In trivalent americium, the usual kind, the orbital moment cancels the spin, so americium may really have no moment.", "r²SCAN puts the filled 5f levels of americium too high and the empty ones too low, so the real gap may be much wider than r²SCAN's, as it was by 1.5 to 2 eV in our tests of three dioxides.", "The ground state's two gaps alone don't show whether spin–orbit coupling has inverted the bands.", "r²SCAN can choose the wrong magnetic order, or give one to a crystal that really has none."], "structure": {"cell": {"a": 10.043, "c": 9.704}, "sites": [["Am", "18f", 0.0469, 0.2562, 0.6508], ["Te", "3a", 0, 0, 0], ["O", "18f", 0.032, 0.2265, 0.4019], ["O", "18f", 0.0433, 0.1824, 0.8921]], "relaxed_in": "r²SCAN", "starting_structure": "a guess, made by putting other elements into another crystal's structure, with its cell estimated from like compounds, by learned potentials and a fit to DFT's volumes"}, "values": {"mean_charges_e": {"Am": 2.06, "Te": 3.32, "O": -1.31}, "mean_basin_volumes_Å3": {"Am": 17.9, "Te": 9.1, "O": 13.8}}, "ground_state": {"method": "r²SCAN", "program": "our DFT code", "energy_above_hull_meV_per_atom": 35, "magnetic_order": "ferromagnetic"}, "run_times": {"this_property": ["Our DFT code, r²SCAN single point with Bader charges (19 atoms, 8×8×8 k-mesh, spin-polarised): 2.6 min on 16 vCPUs (Intel Xeon)."]}}